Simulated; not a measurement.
{"formula": "Hf4Co3Rh", "space_group": "R-3m", "property": "Bader charges", "method": {"name": "r²SCAN, with Bader's analysis of the density", "program": "our DFT code", "known_error": "In our tests on over 100 crystals, our DFT code's and VASP's mean charges of an element differed by 0.01 e in the median, and by about 0.3 e at most, in perchlorates, where our DFT code's match a calculation with all the electrons."}, "notes": ["Sites are numbered by element in the order of the structure's list, and are given only where an element's atoms differ by 0.05 e or more.", "A Bader charge is not an oxidation state: in a salt it's usually smaller, and in an alloy it also counts how the atoms share the space.", "Our own script averages the atoms' charges, and gives any maximum of the density on a bond between two like atoms of a non-metal or metalloid to those atoms.", "Electrons between the atoms, as in an electride, count as an atom's unless the density has a maximum there.", "The values leave out spin–orbit coupling.", "The remaining notes are on the crystal's structure and ground state.", "r²SCAN puts the magnetic metals Cr, Fe and Co too low in energy beside many of their compounds, so one that has been made can seem unstable, most of all where that element is among its competing phases.", "r²SCAN can give a metal moments that are too large, or that the real one lacks, and can choose the wrong order."], "values": {"mean_charges_e": {"Hf": 1.43, "Co": -1.25, "Rh": -2.0}, "charges_of_unlike_sites_e": {"Hf1": 1.48, "Hf2": 1.39, "Co1": -1.36, "Co2": -1.19}, "mean_basin_volumes_Å3": {"Hf": 13.9, "Co": 17.4, "Rh": 22.5}}, "structure": {"cell": {"a": 4.517, "c": 22.161}, "sites": [["Hf", "6c", 0, 0, 0.1232], ["Hf", "6c", 0, 0, 0.373], ["Co", "3a", 0, 0, 0], ["Co", "6c", 0, 0, 0.2504], ["Rh", "3b", 0, 0, 0.5]], "relaxed_in": "r²SCAN", "starting_structure": "a calculated one from the Alexandria database"}, "ground_state": {"method": "r²SCAN", "program": "our DFT code", "energy_above_hull_meV_per_atom": 19, "magnetic_order": "ferromagnetic"}, "run_times": {"this_property": ["Our DFT code, r²SCAN single point with Bader charges (8 atoms, 864 k-points, spin-polarised): 37 s on 16 vCPUs (AMD EPYC)."]}}